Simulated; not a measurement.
{"formula": "SrCaZnSb2", "space_group": "Cmc2_1", "property": "Seebeck coefficient against doping and temperature", "of": {"carriers": "electrons"}, "method": {"name": "Boltzmann equation at a constant relaxation time, on r²SCAN's bands with spin–orbit coupling and without rVV10", "program": "The DFT code and BoltzTraP2 26.3.1", "known_error": "In our tests on 18 doped crystals with gaps under 1 eV in r²SCAN, it missed 76 measured coefficients by 24 μV/K in the median, and nine in ten by under 100. Our checks add no k-points between the lines that a note describes, so a value can occasionally be off by several times what they show, above all where many bands cross near an edge, as in a supercell."}, "notes": ["Each mass is that of one parabolic band with as many electrons and the same conductivity or Seebeck coefficient. Those are of the electrons alone, and count the undoped crystal's own among them.", "The values without an axis are for grains of all orientations side by side.", "While one sign of carrier conducts, the coefficient depends on how the relaxation time changes with energy, and not on its length. The second set of values has scattering in proportion to the density of states, which in doped crystals missed measurements by more, nearly always falling short, and sometimes had the wrong sign.", "The highest power factor is sought among the dopings of 10¹⁷ to 10²¹ per cm³ that give the coefficient the carriers' own sign, and leave the Fermi level within 0.5 eV of the gap.", "Doping only moves the Fermi level in the static crystal's bands, which is crude at 10²¹ per cm³. Phonon drag and polarons are left out, and whether the crystal can be so doped or so heated isn't calculated.", "The remaining notes are on the crystal's structure and ground state.", "With spin–orbit coupling a gap in r²SCAN+rVV10 is usually too narrow, so it needn't be nearer the real one than the gap without."], "caution": "Some of these results are doubtful; see the notes after them.", "structure": {"cell": {"a": 4.585, "b": 17.621, "c": 7.234}, "sites": [["Sr", "4a", 0, 0.202, 0], ["Ca", "4a", 0, 0.0168, 0.282], ["Zn", "4a", 0, 0.41, 0.1233], ["Sb", "4a", 0, 0.1629, 0.5261], ["Sb", "4a", 0, 0.4365, 0.5027]], "relaxed_in": "r²SCAN+rVV10", "starting_structure": "a calculated one from the Open Quantum Materials Database"}, "values": {"net_doping_per_cm3": [1e+18, 1e+19, 1e+20, 1e+21], "seebeck_coefficient_microvolt_per_K": {"300 K": [-382, -194, -60, null], "600 K": [-155, -266, -111, null], "900 K": [-59, -192, -151, null]}, "seebeck_coefficient_with_scattering_by_density_of_states_microvolt_per_K": {"300 K": [-335, -152, -33, null], "600 K": [-113, -215, -68, null], "900 K": [-55, -151, -97, null]}, "seebeck_coefficient_by_axis_microvolt_per_K": {"a": {"300 K": [-383, -194, -60, null], "600 K": [-303, -274, -112, null], "900 K": [-201, -259, -154, null]}, "b": {"300 K": [-380, -193, -56, null], "600 K": [4, -248, -100, null], "900 K": [104, -72, -129, null]}, "c": {"300 K": [-377, -194, -61, null], "600 K": [96, -240, -114, null], "900 K": [130, -44, -152, null]}}, "conductivity_over_relaxation_time_1e18_per_ohm_m_s": {"300 K": [0.093, 0.92, 8.5, null], "600 K": [0.24, 0.91, 8.2, null], "900 K": [0.96, 1.3, 7.8, null]}, "conductivity_over_relaxation_time_by_axis_1e18_per_ohm_m_s": {"a": {"300 K": [0.21, 2.1, 19, null], "600 K": [0.43, 2.0, 18, null], "900 K": [1.6, 2.6, 17, null]}, "b": {"300 K": [0.031, 0.31, 2.7, null], "600 K": [0.1, 0.3, 2.6, null], "900 K": [0.46, 0.48, 2.3, null]}, "c": {"300 K": [0.042, 0.42, 3.9, null], "600 K": [0.19, 0.42, 3.8, null], "900 K": [0.82, 0.78, 3.6, null]}}, "undoped_seebeck_coefficient_microvolt_per_K": {"300 K": -21, "600 K": -36, "900 K": -37}, "undoped_seebeck_coefficient_with_scattering_by_density_of_states_microvolt_per_K": {"300 K": 59, "600 K": -12, "900 K": -39}, "undoped_seebeck_coefficient_by_axis_microvolt_per_K": {"a": {"300 K": -392, "600 K": -239, "900 K": -187}, "b": {"300 K": 180, "600 K": 133, "900 K": 124}, "c": {"300 K": 369, "600 K": 202, "900 K": 147}}, "undoped_conductivity_over_relaxation_time_1e18_per_ohm_m_s": {"300 K": 0.0059, "600 K": 0.22, "900 K": 0.95}, "undoped_conductivity_over_relaxation_time_by_axis_1e18_per_ohm_m_s": {"a": {"300 K": 0.0084, "600 K": 0.34, "900 K": 1.5}, "b": {"300 K": 0.0028, "600 K": 0.11, "900 K": 0.47}, "c": {"300 K": 0.0066, "600 K": 0.22, "900 K": 0.84}}, "undoped_carriers_of_each_sign_per_cm3": {"300 K": 3.2e+16, "600 K": 1.3e+18, "900 K": 6.3e+18}, "fermi_level_above_the_conduction_band_bottom_eV": {"300 K": [-0.05, 0.02, 0.17, null], "600 K": [-0.12, -0.03, 0.16, null], "900 K": [-0.13, -0.08, 0.13, null]}, "conductivity_mass_in_electron_masses": {"300 K": [0.3, 0.3, 0.33, null], "600 K": [0.32, 0.32, 0.34, null], "900 K": [0.34, 0.34, 0.36, null]}, "seebeck_mass_in_electron_masses": {"300 K": [0.42, 0.42, 0.44, null], "600 K": [0.43, 0.43, 0.44, null], "900 K": [0.44, 0.44, 0.45, null]}, "highest_power_factor_over_relaxation_time_1e10_W_per_m_K2_s": {"300 K": 3.8, "600 K": 10, "900 K": 18}, "doping_at_that_power_factor_per_cm3": {"300 K": 2e+19, "600 K": 7e+19, "900 K": 1e+20}, "seebeck_coefficient_at_that_power_factor_microvolt_per_K": {"300 K": -132, "600 K": -137, "900 K": -134}, "gap_of_these_bands_eV": 0.27}, "ground_state": {"method": "r²SCAN+rVV10", "program": "dft", "energy_above_hull_meV_per_atom": 0, "magnetic_order": "none"}, "notes_on_the_results": {"notes": ["The undoped crystal's own electrons and holes change the coefficient by 10 μV/K or more up to 10¹⁹ per cm³ at 600 K and up to 10¹⁹ at 900 K, and the second set's often at heavier doping and lower temperature too. Those values hang on the gap, and on giving electrons and holes the same relaxation time. r²SCAN usually makes a gap too narrow. HSE06 gives these bands a gap of 0.42 eV.", "The bands have a gap of 0.27 eV, against a gap of 0.42 eV without spin–orbit coupling.", "Within 0.3 eV of their bottom, the conduction bands have minima at the zone-boundary point k = (0, 1, 0) (one valley). Here k is in the reciprocal axes of the conventional cell. Valleys with a barrier of under 15 meV between them count as one. Where two bands cross, the interpolation can make the crossing look like a valley.", "The sums count the calculated bands' states within 1.2 eV of the band edges, with BoltzTraP2's limit on the Fermi function's argument (fd._FD_XMAX) set to 60. For the second set, our script finds the mean squared velocity at each energy in bins of 0.005 meV, on up to eight randomly shifted k-meshes.", "BoltzTraP2 interpolated the bands from 435 k-points that symmetry leaves distinct, and misses further points near the edges by about 1 meV. The crystal's lattice planes lie up to 8.8 Å apart, so each k-point near a band edge was put on a line of 16 across the zone, at right angles to those planes. As a check, the sums were repeated with lines of half as many, and with a Fourier series that is smoother from one line to the next, and on a coarser mesh of the interpolated bands, each time with other random shifts. That changes the given tables of Seebeck coefficients and conductivities by 3% or less, with a coefficient's size taken as at least 86 μV/K and at most 500.", "The undoped values hang on the gap, and the coefficient above all on the assumption that electrons and holes have the same relaxation time. At 300 K the two sets disagree even in its sign, so the bands alone don't settle it. At 300 K they hold only for a perfect crystal, since a real one's defects can outnumber so few carriers.", "A null Seebeck coefficient at one doping is where the Fermi level would lie over 0.5 eV beyond the gap, which wasn't calculated.", "The remaining notes are on the crystal's structure and ground state.", "In r²SCAN+rVV10, a gap as narrow as this crystal's is often half the real one, or less."]}, "run_times": {"this_property": ["r²SCAN single point, 2 runs (10 atoms): 10 s (36 k-points) and 39 s (160 k-points) on 4 vCPUs (AMD EPYC).", "r²SCAN single point with band energies (10 atoms, 120 k-points, bands at 102 k-points): 18 s on 16 vCPUs (AMD EPYC).", "r²SCAN single point with band energies, 3 runs (10 atoms, 120 k-points): from 39 s (bands at 14 k-points) to 41 s (bands at 18 k-points) on 4 vCPUs (AMD EPYC), summing to 2.0 min.", "r²SCAN+SOC single point with band energies, 4 runs (10 atoms, 80 k-points): from 33 s (bands at 37 k-points) to 67 s (bands at 86 k-points) on 16 vCPUs (AMD EPYC), summing to 3.0 min.", "r²SCAN+SOC single point with band energies (10 atoms, 80 k-points, bands at 242 k-points): 9.1 min on 16 vCPUs (Intel Xeon).", "BoltzTraP2, band interpolation and Boltzmann transport, 4 runs (10 atoms, 16 bands): from 21 s to 49 s (both of those: 435 irreducible k-points) on 4 vCPUs (AMD EPYC), summing to 2.5 min.", "BoltzTraP2, band interpolation and search for valleys (10 atoms, 16 bands, 199 irreducible k-points): 7 s on 4 vCPUs (AMD EPYC).", "Together these used 3.7 vCPU-hours."]}}